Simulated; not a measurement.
{"formula": "Pd12AgSn3", "space_group": "P4/mmm", "property": "electric field gradients and quadrupole couplings", "method": {"name": "r²SCAN", "program": "our DFT code", "known_error": "In our tests on 74 crystals, 83 quadrupole couplings of various elements lay typically 10% from the measured ones, and within 25% four times in five, though small ones can be far off."}, "notes": ["The gradients are for atoms at rest. Vzz is the tensor's principal value of largest size. A coupling is the size of eQVzz/h, for the isotope's tabulated quadrupole moment Q (Stone, IAEA, INDC(NDS)-0833, 2021). A site's number counts its element's sites in the structure's order.", "Spin–orbit coupling is left out, which can move the gradients at and beside Sn. In our tests it moved some heavy elements' by next to nothing, and Bi's in Bi₂Se₃ by over half."], "caution": "Some of these results are doubtful; see the notes after them.", "structure": {"cell": {"a": 4.007, "c": 15.839}, "sites": [["Pd", "1a", 0, 0, 0], ["Pd", "1b", 0, 0, 0.5], ["Pd", "2g", 0, 0, 0.25], ["Pd", "4i", 0, 0.5, 0.1249], ["Pd", "4i", 0, 0.5, 0.374], ["Ag", "1c", 0.5, 0.5, 0], ["Sn", "1d", 0.5, 0.5, 0.5], ["Sn", "2h", 0.5, 0.5, 0.2458]], "relaxed_in": "r²SCAN", "starting_structure": "a calculated one from the Alexandria database"}, "values": {"sites": {"Pd1": {"Vzz_1e21_V_per_m2": 1.08, "asymmetry": 0.0, "Vzz_axis": "along c", "isotope": "105Pd", "quadrupole_coupling_size_MHz": 17.3, "highest_NQR_line_MHz": 5.19}, "Pd2": {"Vzz_1e21_V_per_m2": -7.82, "asymmetry": 0.0, "Vzz_axis": "along c", "isotope": "105Pd", "quadrupole_coupling_size_MHz": 125, "highest_NQR_line_MHz": 37.4}, "Pd3": {"Vzz_1e21_V_per_m2": -6.54, "asymmetry": 0.0, "Vzz_axis": "along c", "isotope": "105Pd", "quadrupole_coupling_size_MHz": 104, "highest_NQR_line_MHz": 31.3}, "Pd4": {"Vzz_1e21_V_per_m2": -3.8, "asymmetry": 0.21, "Vzz_axis": "at right angles to c", "isotope": "105Pd", "quadrupole_coupling_size_MHz": 60.7, "highest_NQR_line_MHz": 18.1}, "Pd5": {"Vzz_1e21_V_per_m2": -8.24, "asymmetry": 0.09, "Vzz_axis": "at right angles to c", "isotope": "105Pd", "quadrupole_coupling_size_MHz": 132, "highest_NQR_line_MHz": 39.4}, "Ag": {"Vzz_1e21_V_per_m2": 0.64, "asymmetry": 0.0}, "Sn1": {"Vzz_1e21_V_per_m2": null}, "Sn2": {"Vzz_1e21_V_per_m2": -2.01, "asymmetry": 0.0}}}, "ground_state": {"method": "r²SCAN", "program": "our DFT code", "energy_above_hull_meV_per_atom": 23, "magnetic_order": "none"}, "notes_on_the_results": {"notes": ["In 10²¹ V/m², Vzz comes out as −0.12 (asymmetry 0.00) at Sn1. That isn't given as a value, since it changes much with the k-points.", "At Pd1, a coarser mesh of k-points changes the gradient by 23%.", "By Löwdin's projections, Pd2's d orbitals hold 9.37 electrons, and dxy + dx²−y² − (dxz + dyz)/2 − dz² is −0.05, with z along the axis of Vzz; Pd3's d orbitals hold 9.38 electrons, and dxy + dx²−y² − (dxz + dyz)/2 − dz² is −0.05, with z along the axis of Vzz; Pd5's d orbitals hold 9.37 electrons, and dxy + dx²−y² − (dxz + dyz)/2 − dz² is −0.05, with z along the axis of Vzz. These counts move charge from anions to cations, so they compare only between sites with like neighbours, and to about 0.03 electron. A positive imbalance makes Vzz more positive, but uneven p orbitals, which aren't counted, often outweigh it.", "The gradient at Pd1, Pd2, Pd3, Pd4 and Pd5 is what is left of large parts that cancel. In our repeats of gradients over 0.3 × 10²¹ V/m² that passed our other checks, our DFT code's and VASP's sizes differed by over a quarter at 3 of 36 sites of Pd and 12 of 55 of Pt.", "At Ag and Sn2, a coarser mesh of k-points may change the gradient by up to a quarter, or by 0.04 × 10²¹ V/m² where it is small."]}, "run_times": {"this_property": ["Our DFT code, r²SCAN single point with electric field gradients (16 atoms, 726 k-points): 22 s on 16 vCPUs (Intel Xeon).", "Our DFT code, r²SCAN single point with electric field gradients (16 atoms, 324 k-points): 47 s on 4 vCPUs (Intel Xeon).", "Our DFT code, r²SCAN single point (16 atoms, 864 k-points): 47 s on 16 vCPUs (Intel Xeon).", "Together these used 22 vCPU-minutes."]}}